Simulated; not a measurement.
{"title": "On HfF₄(100), BCl₃ hands one Cl to one Hf atom that has 1 already, and leaves with one of the surface's halogen atoms", "sort": "barrier of a ligand exchange", "process": "A model of a step in thermal atomic layer etching. Materials and reagents are varied systematically, so this pair needn't be a known or workable etch.", "equation": "F* + BCl₃ → Cl* + BFCl₂", "notation": "A star marks what is bound to the surface. Each gas is the one written molecule, though some would condense or form dimers, as those of Al and Ga do strongly.", "surface": "HfF₄(100). The reacting atom is one of the top Hf atoms, chosen for its low coordination. Before any exchange it has 6 F as neighbours, of which 1 F is terminal. Only paths that hand the ligand to that atom were searched. It already carries 1 Cl in place of as many of the surface's F, in the lowest form that a search with the potential and DFT's relaxations found.", "series": [{"series": "On fluorides and fluorinated surfaces, BCl₃ hands one Cl to a metal atom that has 1 already, and leaves with one of the surface's halogen atoms", "what_changes": "the surface", "here": "HfF₄(100)"}, {"series": "On HfF₄(100), a reagent hands one Cl to one Hf atom that has 1 already, and leaves with one of the surface's halogen atoms", "what_changes": "the reagent", "here": "BCl₃"}, {"series": "On HfF₄(100), BCl₃ hands one Cl after another to one Hf atom", "what_changes": "the number that the atom has already", "here": 1}], "method": {"slab": "The slab was cut from the crystal, at r²SCAN+rVV10's lattice, as a stoichiometric and nonpolar one whose ending the learned potential PET-MAD chose. Both its sides were relaxed in r²SCAN+rVV10 before its lowest atoms were held. For this record DFT relaxed all but the 54 held atoms of the slab's 160 (Hf₃₂ClF₁₂₇), in a periodic cell of 12.51 by 12.51 Å at 104° (1.52 nm²) that is 30 Å high.", "dft": "Plane-wave PAW DFT, with a cutoff of 570 eV (around which the plane waves fade out), the Γ point alone, Gaussian smearing of 0.02 eV and a dipole correction. Each gas is one molecule in a box, at the same cutoff. Structures were converged on r²SCAN+rVV10's own forces, to 0.03 eV/Å unless a doubt says otherwise, by our optimiser, in which a learned potential only chooses the next point. Each energy is then a single point with a search for lower electronic states, magnetic ones included. The values in HSE06-D3(BJ), rev-vdW-DF2, RPBE and ωB97M-V are such single points on r²SCAN+rVV10's structures, and not those methods' own minima or saddles. RPBE has no dispersion term, so can put a state that dispersion binds, as it does a large adsorbed molecule, far too high.", "search": "Paths were searched with the potential PET-MAD (PET-MAD-S 1.6, learned from r²SCAN without spin), with D3(BJ) added. From 48 choices of reacting atoms it relaxed 204 poses with the bonds half made, tried to climb from 34 of them to saddles, and drove the bonds from 20 other starts, and found 35 paths, repeats included. The choices were of these sorts: B goes to a terminal F that isn't bonded to that Hf atom; B goes to a bridging F of the same Hf atom; B goes to a bridging F that isn't bonded to that Hf atom. 6 of the lowest paths were then tried in DFT. The record gives one that runs downhill from the gas if there is one, and otherwise the lowest, preferring those without side reactions. A lower path, or another reaction altogether, may exist. Any barrier between the gas and the path's start wasn't searched for in DFT. Where a path's products lie above its saddle, it was ranked mostly by their energy in the potential. The potential also searched for deeper bound states, from about 30 starts in which the ligand had already passed.", "zero_point_terms": "They are harmonic, from the vibrations of 12 atoms at and around the reacting bonds, with all the others held.", "warnings": "The optimiser's points go through the program's interface for dynamics, which can warn of a trajectory's energy whenever the search jumps to an unrelated structure. A real change of electronic state at a given structure shows against its single point, and is then listed as a doubt."}, "known_errors": ["This sort missed our check against the temperatures at which chlorosilanes begin to exchange Cl for F on fluoride powders, which tests only an order. Over 14 cases, the path's highest point over the free reagent in r²SCAN+rVV10 put 16 of 22 like pairs (73%) in the measured order, where the mark was 75% and chance gives 50%. No other reagent or sort of surface was tested. Si(CH₃)₄, which doesn't react, lay above SiCl₄ on 5 of the 5 fluorides that have both values, where the mark was 5 of 6. No single step's measured barrier was found.", "A search with twice the effort and another seed led DFT to a highest saddle or a product over 0.1 eV lower in 8 of 28 repeated cases (by up to 1.19 eV), and to another sort of outcome in 3. On bare oxides alone, it found a lower one in 4 of 7. A finer k-mesh changed 14 cases' energies by 0.003 eV on average (0.4% of their mean size), and by at most 0.01.", "Molecules and crystals passed our check of the changes between like cases, against measured or tabulated enthalpies, which include the vibrations that these energies lack. r²SCAN+rVV10's mean errors, with their shares of the enthalpies' mean size, were 0.17 eV (5%) for 19 sublimations of halides, 0.10 eV (9%) for 13 gaseous dimers and adducts, 0.31 eV (33%) for 9 gas reactions that each exchange two to four F for Cl (half of it from InF₃ alone) and 0.33 eV (35%) for 4 reactions that form gaseous acetylacetonates. In the first two groups its values mostly lie above the enthalpies. On r²SCAN+rVV10's structures the four shares were 4, 8, 50 and 52% in HSE06-D3(BJ); 11, 10, 39 and 46% in rev-vdW-DF2; 43, 42, 41 and 53% in RPBE; 4, 5, 35 and 24% in ωB97M-V.", "Energies are electronic ones, extrapolated to no smearing, with no zero-point, thermal or entropy terms and no spin–orbit coupling. They hold for this slab and coverage, and the slab's size wasn't varied for this case."], "doubts": ["Some of these results are doubtful; see the notes after them."], "reacting_bonds": {"site_and_mechanism": "B goes to a bridging F of the same Hf atom", "bonds_to_form": ["Cl163–Hf30", "B161–F128"], "bonds_to_break": ["B161–Cl163"], "bonds_free_to_break_or_stay": ["F128–Hf21", "F128–Hf30"]}, "outcome": "No saddle was found on this path. The path rose to a shallow minimum 0.15 eV above its start. So as far as it was followed, this path needs only the rise to the products apart. The rest of the way to the gas wasn't calculated. Off this path, a larger rise is the leaving molecule's desorption (with any later settling of the surface), after the exchange, from the most strongly bound state that a separate search found.", "values": [{"quantity": "rise with no saddle", "definition": "The energy of the products apart less that of the path's start. r²SCAN+rVV10 found no saddle on the way. The other methods didn't test for one.", "eV": {"r²SCAN+rVV10": 0.55, "HSE06-D3(BJ)": 0.48, "rev-vdW-DF2": 0.37, "RPBE": -0.41, "ωB97M-V": 0.51}, "agreement": "The slab's 4 methods with dispersion span 0.18 eV, or 33% of r²SCAN+rVV10's value. RPBE, without dispersion, has the opposite sign to r²SCAN+rVV10.", "zero_point_term_to_add_eV": {"r²SCAN+rVV10": -0.01}}, {"quantity": "largest rise", "definition": "Each method's own largest rise from one state to a later one, between the reactants and the products, among the path's states that it calculated. In r²SCAN+rVV10 it's from the path's start to the products apart.", "eV": {"r²SCAN+rVV10": 0.55, "HSE06-D3(BJ)": 0.48, "rev-vdW-DF2": 0.37, "RPBE": 0.88, "ωB97M-V": 0.51}, "agreement": "The slab's 4 methods with dispersion span 0.18 eV, or 33% of r²SCAN+rVV10's value.", "zero_point_term_to_add_eV": {"r²SCAN+rVV10": -0.01}}, {"quantity": "adsorption energy", "definition": "The energy of the path's start less that of the reactants apart. It's negative where the gas binds. That state is a chemically bound adduct, with B161–F128 formed. Only places near the reacting sites were searched.", "eV": {"r²SCAN+rVV10": -0.62, "HSE06-D3(BJ)": -0.54, "rev-vdW-DF2": -0.32, "RPBE": 0.81, "ωB97M-V": -0.65}, "agreement": "The slab's 4 methods with dispersion agree on the sign, and span 0.33 eV, or 53% of r²SCAN+rVV10's value. RPBE, without dispersion, has the opposite sign to r²SCAN+rVV10.", "zero_point_term_to_add_eV": {"r²SCAN+rVV10": 0.03}}, {"quantity": "reaction energy", "definition": "The energy of the products apart less that of the reactants apart. It's negative where the step releases energy. The surface after was relaxed from this path's end, and may not be in its lowest form.", "eV": {"r²SCAN+rVV10": -0.07, "HSE06-D3(BJ)": -0.06, "rev-vdW-DF2": 0.05, "RPBE": 0.4, "ωB97M-V": -0.15}, "agreement": "The slab's 4 methods with dispersion disagree on the sign, and span 0.20 eV. RPBE, without dispersion, has the opposite sign to r²SCAN+rVV10.", "zero_point_term_to_add_eV": {"r²SCAN+rVV10": 0.02}}, {"quantity": "reaction energy before anything leaves", "definition": "The energy of the path's end less that of the reactants apart.", "eV": {"r²SCAN+rVV10": -0.47, "HSE06-D3(BJ)": -0.36, "rev-vdW-DF2": -0.17, "RPBE": 0.88, "ωB97M-V": -0.52}, "agreement": "The slab's 4 methods with dispersion agree on the sign, and span 0.35 eV, or 74% of r²SCAN+rVV10's value. RPBE, without dispersion, has the opposite sign to r²SCAN+rVV10.", "zero_point_term_to_add_eV": {"r²SCAN+rVV10": 0.03}}, {"quantity": "desorption energy of what leaves", "definition": "The energy of the products apart less that of the path's end. It includes the surface's relaxation afterwards, and no barrier to it was searched for.", "eV": {"r²SCAN+rVV10": 0.4, "HSE06-D3(BJ)": 0.3, "rev-vdW-DF2": 0.23, "RPBE": -0.48, "ωB97M-V": 0.38}, "agreement": "The slab's 4 methods with dispersion agree on the sign, and span 0.17 eV, or 42% of r²SCAN+rVV10's value. RPBE, without dispersion, has the opposite sign to r²SCAN+rVV10.", "zero_point_term_to_add_eV": {"r²SCAN+rVV10": -0.01}}, {"quantity": "reaction energy once the surface has settled", "definition": "The same equation's energy, with the surface after in the lowest form that a separate search found for the ligand on that atom. It was relaxed by DFT, at a cutoff of 570 eV throughout, and no path to it was calculated. This record's doubts don't cover that form.", "eV": {"r²SCAN+rVV10": -0.24, "rev-vdW-DF2": -0.16, "RPBE": 0.07, "HSE06-D3(BJ)": -0.28, "ωB97M-V": -0.3}, "agreement": "The slab's 4 methods with dispersion agree on the sign, and span 0.14 eV, or 58% of r²SCAN+rVV10's value. RPBE, without dispersion, has the opposite sign to r²SCAN+rVV10."}, {"quantity": "energy of the deepest bound state that a separate search found", "definition": "From the reactants apart. The potential proposed it, and DFT relaxed it. The way into it wasn't calculated. In it the exchange is done, and the molecule that is to leave is still adsorbed. It has the bonds Hf25–Cl164 2.60, Hf30–Cl163 2.43, F128–B161 1.35, F144–B161 1.44, B161–Cl162 1.76 and B161–Cl164 2.05 Å.", "eV": {"r²SCAN+rVV10": -1.05, "HSE06-D3(BJ)": -0.87, "rev-vdW-DF2": -0.51, "RPBE": 0.99, "ωB97M-V": -1.07}, "agreement": "The slab's 4 methods with dispersion agree on the sign, and span 0.56 eV, or 53% of r²SCAN+rVV10's value. RPBE, without dispersion, has the opposite sign to r²SCAN+rVV10."}, {"quantity": "rise from that state", "definition": "The energy of the leaving gas and the surface after the step, less that state's. It is the leaving molecule's desorption (with any later settling of the surface), after the exchange, from the most strongly bound state that a separate search found. It matters only if the molecule reaches that state. The other values count from the path's own states.", "eV": {"r²SCAN+rVV10": 0.98, "HSE06-D3(BJ)": 0.81, "rev-vdW-DF2": 0.56, "RPBE": -0.59, "ωB97M-V": 0.92}, "agreement": "The slab's 4 methods with dispersion span 0.42 eV, or 43% of r²SCAN+rVV10's value. RPBE, without dispersion, has the opposite sign to r²SCAN+rVV10."}], "notes": ["DFT also converged a saddle of a proposed path, at -0.51 eV from the reactants apart, which isn't on the path that is given."], "states": {"about": "All of these are r²SCAN+rVV10's, unless a key names another method. An atom's number is its place in the cell, and a bonded neighbour is any atom within about 1.3 times the sum of the covalent radii, which at a saddle can be a mere contact. Energies count from the surface before the step, with any arriving gas far away. Stiff vibrations are the harmonic ones above 1300 cm⁻¹, of the atoms around the reacting bonds alone. A slab's gap and edges are those of the whole thin slab at its k-points, surface states and underside included, so they aren't the material's own. Where a molecule has no bound empty level, its LUMO is a state of its box. The dipole is the whole cell's, and is positive where its positive end is on top.", "in_order": [{"state": "the surface before the step", "is": "a minimum", "lengths_Å": {"F128–Hf21": 2.23, "F128–Hf30": 2.0}, "bonded_neighbours_Å": {"Hf21": "F141 1.88, F142 1.91, F114 2.11, F111 2.12, F127 2.16, F110 2.19, F128 2.23", "Hf30": "F128 2.00, F134 2.02, F117 2.02, F139 2.04, F109 2.10, Cl160 2.30", "F128": "Hf30 2.00, Hf21 2.23"}, "bader_charges_e": {"Hf21": 2.91, "Hf30": 2.82, "F128": -0.75}, "gap_eV": {"r²SCAN+rVV10": 4.68, "HSE06-D3(BJ)": 5.78}, "band_edges_from_the_vacuum_eV": {"r²SCAN+rVV10": {"highest_filled": -9.41, "lowest_empty": -4.72}, "HSE06-D3(BJ)": {"highest_filled": -10.09, "lowest_empty": -4.32}}, "dipole_e_Å": 0.05}, {"state": "the arriving gas", "is": "a molecule of BCl₃", "lengths_Å": {"B161–Cl163": 1.74}, "bonded_neighbours_Å": {"B161": "Cl162 1.74, Cl163 1.74, Cl164 1.74", "Cl163": "B161 1.74"}, "bader_charges_e": {"B161": 2.12, "Cl163": -0.71}, "homo_lumo_gap_eV": {"r²SCAN+rVV10": 5.6, "HSE06-D3(BJ)": 6.52}}, {"state": "the path's start", "is": "a minimum", "energy_eV": -0.62, "lengths_Å": {"Cl163–Hf30": 2.67, "B161–F128": 1.53, "B161–Cl163": 1.98, "F128–Hf21": 2.08, "F128–Hf30": 4.17}, "bonded_neighbours_Å": {"Hf21": "F141 1.90, F127 2.01, F111 2.07, F128 2.08, F142 2.08, F114 2.12, F110 2.19", "Hf30": "F117 2.06, F134 2.07, F142 2.08, F139 2.08, F109 2.10, Cl160 2.31, Cl163 2.67", "F128": "B161 1.53, Hf21 2.08", "B161": "F128 1.53, Cl162 1.76, Cl164 1.77, Cl163 1.98", "Cl163": "B161 1.98, Hf30 2.67"}, "bader_charges_e": {"Hf21": 2.93, "Hf30": 2.8, "F128": -0.82, "B161": 2.17, "Cl163": -0.65, "sum over the atoms from the gas": 0.11}, "gap_eV": {"r²SCAN+rVV10": 3.62, "HSE06-D3(BJ)": 4.71}, "dipole_e_Å": 0.0, "other_bonds_since_the_reactants": "Hf30–F142 formed"}, {"state": "the path's end", "is": "a minimum", "energy_eV": -0.47, "lengths_Å": {"Cl163–Hf30": 2.49, "B161–F128": 1.41, "B161–Cl163": 2.75, "F128–Hf21": 2.18, "F128–Hf30": 4.37}, "bonded_neighbours_Å": {"Hf21": "F141 1.90, F127 1.98, F142 2.04, F111 2.06, F114 2.11, F110 2.18, F128 2.18", "Hf30": "F117 2.06, F109 2.11, F139 2.12, F134 2.12, F142 2.12, Cl160 2.32, Cl163 2.49", "F128": "B161 1.41, Hf21 2.18", "B161": "F128 1.41, Cl162 1.71, Cl164 1.72", "Cl163": "Hf30 2.49"}, "bader_charges_e": {"Hf21": 2.93, "Hf30": 2.78, "F128": -0.85, "B161": 2.24, "Cl163": -0.65}, "gap_eV": {"r²SCAN+rVV10": 4.14, "HSE06-D3(BJ)": 5.22}, "dipole_e_Å": 0.41, "other_bonds_since_the_reactants": "Hf30–F142 formed"}, {"state": "the surface after the step", "is": "a minimum", "lengths_Å": {"Cl163–Hf30": 2.63}, "bonded_neighbours_Å": {"Hf21": "F141 1.87, F111 2.03, F142 2.04, F127 2.07, F114 2.10, F110 2.21, Cl163 2.75", "Hf30": "F134 2.07, F117 2.07, F109 2.09, F139 2.12, F142 2.16, Cl160 2.30, Cl163 2.63", "Cl163": "Hf30 2.63, Hf21 2.75"}, "bader_charges_e": {"Hf21": 2.89, "Hf30": 2.79, "Cl163": -0.66}, "gap_eV": {"r²SCAN+rVV10": 4.4, "HSE06-D3(BJ)": 5.49}, "band_edges_from_the_vacuum_eV": {"r²SCAN+rVV10": {"highest_filled": -9.17, "lowest_empty": -4.77}, "HSE06-D3(BJ)": {"highest_filled": -9.84, "lowest_empty": -4.35}}, "dipole_e_Å": 0.02, "other_bonds_since_the_reactants": "Hf21–Cl163 and Hf30–F142 formed"}, {"state": "the leaving gas", "is": "a molecule of BCl₂F", "lengths_Å": {"B161–F128": 1.31}, "stiff_vibrations_per_cm": [1323], "bonded_neighbours_Å": {"F128": "B161 1.31", "B161": "F128 1.31, Cl162 1.74, Cl164 1.74"}, "bader_charges_e": {"F128": -0.84, "B161": 2.27}, "homo_lumo_gap_eV": {"r²SCAN+rVV10": 6.59, "HSE06-D3(BJ)": 7.53}}]}, "structures": {"about": "Positions in Å of the reacting groups and the atoms that hold them, with the vacuum along +z. The minima and saddles are r²SCAN+rVV10's. The slab is periodic in its plane, so two bonded atoms may be printed a cell apart.", "the path's start": "Hf21 7.63 8.84 17.77; Hf30 4.27 6.51 17.86; F109 5.41 5.99 16.17; F110 8.98 10.54 18.04; F111 9.56 8.37 17.19; F114 7.54 7.23 16.39; F117 3.89 4.49 18.07; F127 7.03 9.70 16.06; F128 8.09 7.45 19.24; F134 3.56 8.28 17.07; F139 2.83 6.04 16.43; F141 6.68 10.12 18.78; F142 5.78 7.92 18.01; Cl160 3.03 6.91 19.76; B161 7.40 6.56 20.29; Cl162 8.65 5.57 21.04; Cl163 6.31 5.37 19.15; Cl164 6.37 7.61 21.28", "the path's end": "Hf21 7.63 8.85 17.73; Hf30 4.33 6.44 17.88; F109 5.38 6.04 16.09; F110 8.99 10.53 17.98; F111 9.56 8.31 17.26; F114 7.54 7.23 16.38; F117 3.73 4.49 18.13; F127 7.06 9.72 16.05; F128 8.21 7.67 19.47; F134 3.60 8.28 17.09; F139 2.83 6.03 16.43; F141 6.73 10.12 18.81; F142 5.83 7.94 18.04; Cl160 3.16 6.98 19.81; B161 7.78 6.94 20.60; Cl162 8.85 5.72 21.13; Cl163 6.30 5.34 18.92; Cl164 6.49 7.66 21.48", "the deeper bound state": "Hf21 7.66 8.69 17.81; Hf25 8.91 12.60 17.84; Hf30 4.34 6.56 17.80; F109 5.39 6.13 16.04; F110 8.14 10.62 18.22; F111 9.59 8.58 17.18; F114 7.59 7.24 16.38; F117 3.91 4.53 17.86; F127 6.90 9.76 16.17; F128 13.27 10.76 19.01; F134 3.59 8.27 16.89; F139 2.84 6.05 16.33; F141 8.13 8.23 19.56; F142 5.70 8.29 18.07; F144 12.83 12.94 18.78; Cl160 2.90 6.86 19.59; B161 12.61 11.78 19.59; Cl162 12.84 12.08 21.31; Cl163 6.34 5.67 18.85; Cl164 10.64 11.30 19.28"}, "notes_on_the_results": {"doubts": ["This path leaves the surface 0.17 eV above its lowest form, so its reaction energy, and any rise to its products, overstate what the exchange has to cost."]}, "run_times": ["search for low forms with the learned potential PET-MAD and D3(BJ), 4 runs (155 to 160 atoms): 1,530 to 5,680 s each on 16 vCPUs (AMD EPYC, Intel Xeon).", "r²SCAN+rVV10 relaxation, with the learned potential PET-MAD choosing the steps, 18 runs (160 to 164 atoms): 63 to 1,408 s each on 16 vCPUs (AMD EPYC, Intel Xeon).", "r²SCAN+rVV10 single point, with a search for lower electronic states, 20 runs (160 to 164 atoms): 143 to 702 s each on 16 vCPUs (AMD EPYC, AMD EPYC 9755, Intel Xeon).", "search for a molecule's low forms with the learned potential OrbMol-v2, 2 runs (4 atoms): 10 to 11 s each on 8 vCPUs (AMD EPYC).", "search for the step's paths with the learned potential PET-MAD and D3(BJ) (164 atoms): 6,058 s on 16 vCPUs (Intel Xeon).", "r²SCAN+rVV10 relaxation of a molecule in the DFT code, with the learned potential PET-MAD choosing the steps, 3 runs (4 atoms): 17 to 33 s each on 8 vCPUs (AMD EPYC).", "r²SCAN+rVV10 single point of a molecule in the DFT code, with a search for lower electronic states, 5 runs (4 atoms): 17 to 38 s each on 8 vCPUs (AMD EPYC, AMD EPYC 9755).", "r²SCAN+rVV10 search for saddles and their ends in the DFT code, with the learned potential PET-MAD choosing the steps (164 atoms): 3,208 s on 16 vCPUs (Intel Xeon).", "rev-vdW-DF2 single point of a molecule in the DFT code, with a search for lower electronic states, 4 runs (4 atoms): 12 to 36 s each on 8 vCPUs (AMD EPYC).", "RPBE single point of a molecule in the DFT code, with a search for lower electronic states, 4 runs (4 atoms): 7 to 18 s each on 8 vCPUs (AMD EPYC).", "HSE06-D3(BJ) single point of a molecule in the DFT code, with a search for lower electronic states, 4 runs (4 atoms): 13 to 36 s each on 8 vCPUs (AMD EPYC).", "ωB97M-V single point of a molecule in the DFT code, with a search for lower electronic states, 4 runs (4 atoms): 33 to 93 s each on 8 vCPUs (AMD EPYC).", "rev-vdW-DF2 single point, with a search for lower electronic states, 5 runs (160 to 164 atoms): 73 to 221 s each on 16 vCPUs (AMD EPYC, Intel Xeon).", "RPBE single point, with a search for lower electronic states, 5 runs (160 to 164 atoms): 57 to 207 s each on 16 vCPUs (AMD EPYC, Intel Xeon, Intel Xeon Platinum 8375C).", "HSE06-D3(BJ) single point, with a search for lower electronic states, 2 runs (160 to 164 atoms): 25 to 26 s each on one H100.", "ωB97M-V single point, with a search for lower electronic states, 2 runs (160 to 164 atoms): 72 to 77 s each on one H100.", "rev-vdW-DF2 single points on 3 structures in the DFT code, with a search for lower electronic states (164 atoms): 473 s on 16 vCPUs (Intel Xeon).", "RPBE single points on 3 structures in the DFT code, with a search for lower electronic states (164 atoms): 293 s on 16 vCPUs (AMD EPYC).", "HSE06-D3(BJ) single points on 3 structures in the DFT code, with a search for lower electronic states (164 atoms): 2,217 s on 16 vCPUs (Intel Xeon).", "a run of the DFT code that needed more memory, 2 runs (160 to 164 atoms): 2,093 to 7,795 s each on 16 vCPUs (AMD EPYC 9755, Intel Xeon).", "ωB97M-V single points on 3 structures in the DFT code, with a search for lower electronic states (164 atoms): 222 s on one H100.", "r²SCAN+rVV10 force constants by finite differences in the DFT code, 4 runs (160 to 164 atoms): 1,049 to 2,314 s each on 16 vCPUs (Intel Xeon).", "r²SCAN+rVV10 force constants by finite differences in the DFT code, 2 runs (4 atoms): 57 to 60 s each on 8 vCPUs (AMD EPYC).", "search for bound states with the learned potential PET-MAD and D3(BJ) (164 atoms): 418 s on 16 vCPUs (AMD EPYC).", "search for low forms with the learned potential PET-MAD and D3(BJ), 2 runs (155 to 160 atoms): 3,051 to 3,122 s each on 32 vCPUs (AMD EPYC).", "HSE06-D3(BJ) single point, with a search for lower electronic states, 2 runs (160 atoms): 26 to 29 s each on one H200.", "ωB97M-V single point, with a search for lower electronic states, 2 runs (160 atoms): 72 to 73 s each on one H200.", "HSE06-D3(BJ) single point, with a search for lower electronic states (160 atoms): 1,745 s on 16 vCPUs (Intel Xeon).", "ωB97M-V single point, with a search for lower electronic states (160 atoms): 1,854 s on 32 vCPUs (AMD EPYC).", "r²SCAN+rVV10 relaxation of a molecule in the DFT code, with the learned potential OrbMol-v2 choosing the steps, 2 runs (4 atoms): 14 to 22 s each on 16 vCPUs (AMD EPYC)."]}